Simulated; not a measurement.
{"formula": "Ba2AcRhO6", "space_group": "C2/m", "property": "magnetocrystalline anisotropy and orbital moments", "method": {"name": "r²SCAN with spin–orbit coupling, by second variation with a local stand-in for r²SCAN's exchange–correlation kernel in the spins' response", "program": "dft", "known_error": "On 20 ferromagnetic metals in our tests, given their measured structures and orders, it had the measured easy direction for 15 and the anisotropy constant within a factor of two for 10, but another order can reverse its sign."}, "notes": ["These values belong to the calculated collinear order, which may well not be the real one, and another order would have others.", "The finest k-mesh has 1,728 points, with 97 empty bands and a smearing of 0.1 eV.", "An element's sites are numbered as they come in the structure.", "The remaining notes are on the crystal's structure and ground state.", "Without a U, r²SCAN can turn an insulating oxide or halide with moments into a metal.", "The magnetic orders were compared without spin–orbit coupling, which is strong on Rh, and can change which is lowest.", "r²SCAN can give a metal moments that are too large, or that the real one lacks, and can choose the wrong order."], "structure": {"cell": {"a": 10.472, "b": 6.072, "c": 6.213, "beta": 124.91}, "sites": [["Ba", "4i", 0.2564, 0, 0.7654], ["Rh", "2a", 0, 0, 0], ["Ac", "2d", 0, 0.5, 0.5], ["O", "4i", 0.2191, 0, 0.2861], ["O", "8j", 0.0378, 0.2301, 0.8167]], "relaxed_in": "r²SCAN", "starting_structure": "a calculated one from the Alexandria database"}, "values": {"anisotropy_constant_MJ_per_m3": null}, "ground_state": {"method": "r²SCAN", "program": "dft", "energy_above_hull_meV_per_atom": 31, "magnetic_order": "ferromagnetic"}, "notes_on_the_results": {"notes": ["None of the figures below is given as a value, since it is an oxide or a halide that comes out as a metal, which is often false and then spoils the anisotropy.", "Spin–orbit coupling is added to the collinear state by second variation. In r²SCAN the spin moments within atomic spheres are Rh 0.97, O1 0.16, O2 0.09 μB. The net spin moment gives μ₀M = 0.14 T.", "The easiest direction comes out as c. Spins along b cost 1.45 meV per magnetic atom more, and along [1 0 0.96], the hardest, 5.95. The barrier between the first two is K = 1.44 MJ/m³, to within about 0.21 from the k-points and their smearing.", "Orbital moments within atomic spheres, in second variation, with the spins along c and then along b, and positive where parallel to the atom's spin: Rh 0.134 and 0.108; O1 0.006 and 0.007; O2 0.011 and 0.009 μB."]}, "run_times": {"this_property": ["r²SCAN single point with force-theorem magnetic anisotropy, 2 runs (10 atoms, 6×6×6 k-mesh, spin-polarised): 39 s and 2.4 min (12×12×12 k-mesh for the non-self-consistent bands) on 16 vCPUs (Intel Xeon).", "pymatgen, Ewald sums of magnetic dipoles: 1 s on 4 vCPUs (AMD EPYC).", "Together these used 49 vCPU-minutes."]}}